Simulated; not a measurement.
{"formula": "K2GeF6", "space_group": "P6_3mc", "property": "Bader charges", "method": {"name": "r²SCAN, with Bader's analysis of the density", "program": "our DFT code", "known_error": "In our tests on over 100 crystals, our DFT code's and VASP's mean charges of an element differed by 0.01 e in the median, and by about 0.3 e at most, in perchlorates, where our DFT code's match a calculation with all the electrons."}, "notes": ["A Bader charge is not an oxidation state: in a salt it's usually smaller, and in an alloy it also counts how the atoms share the space.", "Our own script averages the atoms' charges, and gives any maximum of the density on a bond between two like atoms of a non-metal or metalloid to those atoms.", "The remaining notes are on the crystal's structure and ground state.", "The gap of a halide in r²SCAN is typically 25 to 35% too narrow, by our tests."], "values": {"mean_charges_e": {"K": 0.91, "Ge": 2.78, "F": -0.77}, "mean_basin_volumes_Å3": {"K": 18.5, "Ge": 5.4, "F": 14.6}}, "structure": {"cell": {"a": 5.696, "c": 9.26}, "sites": [["K", "2a", 0, 0, 0], ["K", "2b", "1/3", "2/3", 0.2237], ["Ge", "2b", "1/3", "2/3", 0.8402], ["F", "6c", 0.1811, 0.8189, 0.7327], ["F", "6c", 0.4817, 0.5183, 0.9546]], "relaxed_in": "r²SCAN", "starting_structure": "a calculated one from the Materials Project"}, "ground_state": {"method": "r²SCAN", "program": "our DFT code", "energy_above_hull_meV_per_atom": 0, "magnetic_order": "none"}, "run_times": {"this_property": ["Our DFT code, r²SCAN single point with Bader charges (18 atoms, 196 k-points): 20 s on 4 vCPUs (AMD EPYC)."]}}